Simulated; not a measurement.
{"formula": "Lu2WO6", "space_group": "P2_12_12_1", "property": "point defect", "of": {"defect": "Zr on Lu's site", "site": ["Lu", "4a", 0.0147, 0.1038, 0.4674]}, "method": {"name": "HSE06 supercell at one k-point, with the atoms held where r²SCAN left them after a search in PBEsol, and corrected for its size", "program": "VASP 6.6.1, with our DFT code for the band gap and the permittivities, and pydefect 0.10.1 for the correction"}, "notes": ["Charges from +1 to −1 were calculated, in a supercell of 72 atoms whose images lie 10.3 Å apart. There, at one mean-value k-point, away from Γ, VASP relaxed eleven defect structures with PBEsol, and then, with r²SCAN, the best at each charge that the defect held. A relaxation stops, often at its first step in the second functional, once it is predicted to gain under 4 meV more in the first or 8 meV in the second, and that gain is counted. One that runs out of steps may have up to 50 meV left. The size correction (after Kumagai and Oba) uses a static permittivity of 17.1 to 19.3 by axis. Of two sites it is on the one that is lowest at a charge of +1, by 0.26 eV in PBEsol. Its other charges were started only there, and on another site its levels may differ.", "Only the nearest neighbours are listed, so longer bonds may be left out.", "In such a compound of W, HSE06's gap may be too wide as well as too narrow, and the levels' depths err with it.", "The remaining notes are on the crystal's structure and ground state.", "In a wide-gap oxide of Ti, V, Nb, Ta, Mo or W, the gap in r²SCAN is typically 0 to 15% below the measured edge of absorption, by our tests.", "With spin–orbit coupling a gap in r²SCAN is usually too narrow, so it needn't be nearer the real one than the gap without."], "caution": "Some of these results are doubtful; see the notes after them.", "values": {"host_band_gap_eV": 4.97, "stable_charges": [1, 0], "further_charges_may_be_stable": true, "transition_levels": [{"charges": "+1/0", "above_valence_band_eV": 4.07, "below_conduction_band_eV": 0.9}]}, "structure": {"cell": {"a": 5.135, "b": 8.94, "c": 9.753}, "sites": [["Lu", "4a", 0.0147, 0.1038, 0.4674], ["Lu", "4a", 0.04, 0.2194, 0.8736], ["W", "4a", 0.0376, 0.4948, 0.3448], ["O", "4a", 0.09, 0.8421, 0.032], ["O", "4a", 0.1778, 0.6381, 0.8182], ["O", "4a", 0.1776, 0.9543, 0.302], ["O", "4a", 0.1975, 0.6412, 0.2345], ["O", "4a", 0.2345, 0.1155, 0.0699], ["O", "4a", 0.2468, 0.5896, 0.4955]], "relaxed_in": "r²SCAN", "starting_structure": "a calculated one from the Alexandria database"}, "ground_state": {"method": "r²SCAN", "program": "our DFT code", "energy_above_hull_meV_per_atom": 25, "magnetic_order": "none"}, "notes_on_the_results": {"notes": ["VASP then ran HSE06 on three of the defect's structures and on the perfect cell, with the atoms held. Those are the states that were stable in r²SCAN or might become so, with any other spin that lay lowest in PBEsol but that neither of the two could hold, and the hybrid hasn't tested any other charge. The valence-band top is the perfect cell's highest level, moved by r²SCAN's step from its k-point to the true top, and the gap of 5.0 eV is HSE06's by our DFT code. These values leave out spin–orbit coupling, which narrows the ground state's gap by 0.15 eV.", "As the Fermi level rises through the gap, the defect's charge goes from +1 to 0. (+1/0) lies 4.07 eV above the valence-band top and 0.90 eV below the conduction-band bottom. No negative state was found to be stable in the gap (but no starting structure put a second electron into the first one's distortion).", "Counting from the valence-band top, the study from r²SCAN's energies, in the same gap, has (+1/0) at 3.88 eV. That study's energy at a charge of 0 isn't plain r²SCAN's, whose self-interaction tends to spread a carrier. The trapped electron's energy is taken from its orbital, as calculated in the same structure without that carrier.", "At a charge of +1, it has 7 O at 2.07 to 2.50 Å, where Lu had 7 O at 2.18 to 2.55 Å. At a charge of 0, with one unpaired electron and 82% of the atoms' spin on one W, it has 7 O at 2.08 to 2.52 Å, where Lu had 7 O at 2.18 to 2.55 Å.", "With self-interaction taken out, the study in r²SCAN traps an electron 1.09 eV from the conduction-band bottom, at a charge of 0. Methods can differ by half an eV or more on such a carrier, even on one structure.", "Where Zr has a partly filled d or f shell, its levels are less sure, since its structures and spins come from semilocal functionals, and a hybrid too can misplace such a shell. At a charge of −1 the extra electrons spread widely from each of the search's usual starting structures that settled in PBEsol, whose conduction band lies too low. So four distorted starting structures were relaxed again at a k-point where that band lies 0.05 eV higher. None gave a settled structure with those electrons localised in the gap. A DX centre isn't ruled out.", "The remaining notes are on the crystal's structure and ground state.", "The crystal lies 25 meV per atom above another structure of this formula, a measured one (COD 7712111) in space group P2/c.", "The ground state's band edges weren't searched for again with spin–orbit coupling, so its gap with that may be too wide."], "on_the_method": {"known_error": "Twenty donors' levels were 0.13 eV from measured ones on average, but the eight deeper than 0.1 eV were 0.3 off and the worst 1.2."}}, "run_times": {"this_property": ["Our DFT code, r²SCAN single point (36 atoms, 24 k-points): 34 s on 4 vCPUs (AMD EPYC).", "Our DFT code, HSE06 single point with band energies (36 atoms, 18 k-points, bands at 3 k-points): 5.7 min on 16 vCPUs (AMD EPYC).", "Our DFT code, r²SCAN single point with band energies (36 atoms, 54 k-points, bands at 4 k-points): 16 s on 16 vCPUs (AMD EPYC).", "Our DFT code, r²SCAN DFPT Γ-point phonons, permittivity and Born charges with their ground state (36 atoms, 24 k-points, further k-points of its own for the field's response): 3.0 min on 16 vCPUs (AMD EPYC).", "pydefect, finite-size charge corrections, 20 runs: 1 to 4 s each on 4 vCPUs (AMD EPYC), summing to 46 s.", "Its runs, timed or not, include those on the perfect crystal, and the semilocal search for the defect's structures."]}}